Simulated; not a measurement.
{"formula": "CdMnIn4S8", "space_group": "P-4", "property": "altermagnetism and spin splitting", "method": {"name": "r²SCAN+rVV10", "program": "dft", "known_error": "Its classing of a given order agreed with a second analysis for all 137 antiferromagnets in our tests, so it is as sure as the calculated order and structure."}, "notes": ["In the calculated order, spins are opposed in half of the Mn–Mn pairs at 5.61 Å and in all at 7.94 Å. The real crystal's pattern can be another.", "The remaining notes are on the crystal's structure and ground state.", "Without a U, the gap in r²SCAN+rVV10 of a compound with moments on an open d shell can be several times too narrow.", "r²SCAN+rVV10 can choose the wrong magnetic order, or give one to a crystal that really has none."], "structure": {"cell": {"a": 5.612, "c": 11.108}, "sites": [["Cd", "1a", 0, 0, 0], ["Mn", "1d", 0.5, 0.5, 0.5], ["In", "1b", 0, 0, 0.5], ["In", "1c", 0.5, 0.5, 0], ["In", "2g", 0, 0.5, 0.252], ["S", "4h", 0.238, 0.2713, 0.8634], ["S", "4h", 0.2411, 0.7328, 0.6286]], "relaxed_in": "r²SCAN+rVV10", "starting_structure": "a calculated one, made by putting other elements into a structure from the Materials Project or the Crystallography Open Database and relaxing it with the learned potential PET-OMat"}, "values": {"is_altermagnet": false, "largest_spin_moment_within_a_sphere_μB": 4.2}, "ground_state": {"method": "r²SCAN+rVV10", "program": "dft", "energy_above_hull_meV_per_atom": 60, "magnetic_order": "antiferromagnetic"}, "notes_on_the_results": {"notes": ["It isn't an altermagnet, since a translation takes one spin's atoms to the other's, which makes the two spins' bands the same at every k-point. None of the orders that were searched is one."]}}